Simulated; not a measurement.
{"formula": "Pt3V2S8", "space_group": "Pbam", "property": "relaxed structure and formation energy", "method": {"name": "r²SCAN", "program": "dft", "known_error": "On compounds other than oxides and halides in our tests, it missed measured formation enthalpies by 0.06 eV per atom and volumes by 1.6% on average. Its competing phases and elements may have used any of our builds. Put on one zero, their energies agreed within 0.13 meV per atom in nine of ten, but about one magnetic run in fifty ended in another state."}, "notes": ["A learned potential took the relaxation's first steps, and DFT finished it. No distortion of lower symmetry was looked for, except any that an order of spins or orbitals brings, so the crystal may be unstable against one.", "The values with spin–orbit coupling rest on a further run, with no atom moved. All the others leave it out.", "The hull is built from a list of measured and predicted phases of these elements, in the same method. Most of those were relaxed by a learned potential and then loosely by DFT, which in a few left the potential's cell as it was.", "In our tests the cohesive energies of 22 transition metals missed by 0.4 eV per atom on average, and a compound carries its elements' errors in proportion.", "A label such as Pt1 counts that element's sites, in the structure's order.", "The formation energy is relative to fcc Pt, bcc V and orthorhombic S₈.", "Our list of phases has no other structure of this formula, so none was compared."], "caution": "Some of these results are doubtful; see the notes after them.", "values": {"formation_energy_eV_per_atom": -0.717, "energy_above_hull_meV_per_atom": 50, "cohesive_energy_eV_per_atom": 4.56, "band_gap_eV": 0.31, "gap_is_direct": false, "least_direct_gap_eV": 0.63, "density_g_per_cm3": 6.26, "volume_Å3_per_atom": 19.25, "magnetic_order": "none", "formation_energy_with_spin_orbit_eV_per_atom": -0.713, "band_gap_with_spin_orbit_eV": 0.29, "least_direct_gap_with_spin_orbit_eV": 0.57, "dimensions_of_bonding": 3, "is_polar": false, "nearest_neighbours_Å": {"Pt–S": 2.3, "V–S": 2.34}, "neighbours": {"Pt1": "4 S (2 at 2.30 and 2 at 2.32 Å) [PtS₄ square, angles 77 to 103°]", "Pt2": "5 S (4 at 2.33 and 1 at 2.44 Å) and 2 V at 2.78 Å", "V": "6 S at 2.34 to 2.43 Å and 2 Pt at 2.78 Å [VS₆ trigonal prism]", "S1": "2 Pt at 2.30 and 2.44 Å and 2 V at 2.43 Å", "S2": "1 Pt at 2.32 Å and 2 V at 2.41 Å", "S3 and S4": "2 Pt at 2.33 Å and 1 V at 2.34 to 2.35 Å"}, "shortest_distances_of_other_pairs_Å": {"Pt–Pt": 3.41, "V–V": 3.41}, "lowest_mixture_of_other_formulas": [{"formula": "PtS2", "space_group": "P-3m1", "share_of_atoms": 0.415, "formation_energy_eV_per_atom": -0.45, "structure_is_from": "the Materials Project"}, {"formula": "V5S8", "space_group": "C2/m", "share_of_atoms": 0.4, "formation_energy_eV_per_atom": -1.2, "structure_is_from": "the Materials Project"}, {"formula": "PtS", "space_group": "P4_2/mmc", "share_of_atoms": 0.185, "formation_energy_eV_per_atom": -0.546, "structure_is_from": "the Materials Project"}], "energy_above_that_mixture_meV_per_atom": 50}, "structure": {"cell": {"a": 10.292, "b": 14.273, "c": 3.407}, "sites": [["Pt", "2a", 0, 0, 0], ["Pt", "4g", 0.1333, 0.2739, 0], ["V", "4h", 0.2033, 0.8736, 0.5], ["S", "4g", 0.0412, 0.8413, 0], ["S", "4g", 0.2252, 0.9925, 0], ["S", "4h", 0.0691, 0.3757, 0.5], ["S", "4h", 0.2383, 0.7112, 0.5]], "relaxed_in": "r²SCAN", "before_relaxation": {"source": "a guess, made by putting other elements into another crystal's structure, and relaxing or resizing it with learned potentials", "space_group": "Pbam", "cell": {"a": 10.37, "b": 14.371, "c": 3.39}, "sites": [["Pt", "2a", 0, 0, 0], ["Pt", "4g", 0.1397, 0.2704, 0], ["V", "4h", 0.1981, 0.8702, 0.5], ["S", "4g", 0.0352, 0.8414, 0], ["S", "4g", 0.2231, 0.9886, 0], ["S", "4h", 0.0754, 0.3722, 0.5], ["S", "4h", 0.2311, 0.7079, 0.5]]}}, "notes_on_the_results": {"notes": ["With a gap as narrow as this crystal's, r²SCAN can put the wrong valley lowest, as it does in Ge.", "Through its 4 S, Pt1 shares edges with 4 V, and corners with 2 Pt (Pt–S–Pt 122°). Through its 5 S, Pt2 shares edges with 2 Pt and 2 V, and corners with 1 Pt (Pt–S–Pt 122°) and 2 V. Through its 6 S, V shares edges with 4 Pt and 2 V, and corners with 2 Pt.", "The relaxed crystal is itself among the listed phases, one built by analogy with a form of Ta₂Pt₃S₈.", "No lower state came from starting with parallel or opposed spins.", "The band gap is indirect, from Γ to the zone-boundary point k = (0, 0, 0.5). The least direct gap lies at Γ. Here k is in the reciprocal axes of the conventional cell.", "In r²SCAN, a gap as narrow as this crystal's is often half the real one, or less."]}, "run_times": {"relaxation_and_ground_state": ["The learned potential PET-OMat, first guess at the structure, which DFT may not use (26 atoms): 11 s on 4 vCPUs (AMD EPYC).", "r²SCAN single point, 6 runs (26 atoms): from 15 s (24 k-points, light settings) to 35 s (24 k-points, spin-polarised, light settings) on 4 vCPUs (AMD EPYC), summing to 2.5 min.", "r²SCAN single point, 2 runs (26 atoms): 10 s (84 k-points) and 14 s (96 k-points) on 16 vCPUs (AMD EPYC).", "r²SCAN relaxation (26 atoms, 40 k-points, 7 steps): 20 s on 16 vCPUs (AMD EPYC).", "r²SCAN single point with band energies, 3 runs (26 atoms, 60 k-points): from 9 s (bands at 10 k-points) to 23 s (bands at 87 k-points) on 16 vCPUs (AMD EPYC), summing to 45 s.", "r²SCAN+SOC single point with band energies (26 atoms, 24 k-points, bands at 13 k-points): 24 s on 16 vCPUs (AMD EPYC).", "Together these used 41 vCPU-minutes."]}}